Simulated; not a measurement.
{"series": "Fe on Ba's site in different crystals", "what_changes": "the host, in order of its band gap", "about": "These values are gathered from the members' own records, and the series may have further members that aren't given here. A pair of members is compared in the methods that have both. The methods disagree on it if two put it in opposite orders, each by more than any stated margin, and it's otherwise too close to tell if one is within that margin. Signs are counted likewise. A percentage is null where the mean size is within the margin. Agreement between methods doesn't show that they're right.", "quantities": [{"quantity": "the donor level, at which it stops being positive, in eV below the conduction-band bottom", "methods_and_checks": ["Each member is one guest atom in a supercell at one k-point, corrected for the cell's size, and usually by a larger cell in r²SCAN, which in narrow gaps has four. With VASP its structures were searched for in PBEsol and relaxed in r²SCAN, with rVV10 where that is named. The hybrids HSE06 and DD-RSH-CAM, in our DFT code, start mainly from those and from each other's, and r²SCAN's levels are set against HSE06's band edges, so the three aren't independent. Spin–orbit coupling is left out. Where an element has several sites, members may be on different ones. A value that isn't settled is left out, and the members' own records have further doubts. On 104 measured levels r²SCAN was 14% of the gap off on average, which passed our mark. It missed on 3d metals on a site and in Ge. On 105 measured levels HSE06 was 13% of the gap off on average, which passed our mark. It missed on 3d metals on a site, on interstitials and in Ge. On 98 measured levels DD-RSH-CAM was 16% of the gap off on average, which passed our mark. It missed on 3d metals on a site, on interstitials, in Ge, on single acceptors, on interstitial hydrogen and on 3d metals. The tests of the method as it's run here weren't blind: the calculation, and our rules for which values count, were refined after results on those cases had been seen, though nothing was fitted to them. In earlier blind tests against measurement, all three passed our mark on hydrogen and missed it on single donors, and r²SCAN passed it on 3d metals and missed it on single acceptors. A level in the gap is never negative, so the tally of signs says nothing here."], "members": [{"member": "BaTiO3 (P4mm)", "note": "It isn't settled in HSE06 and DD-RSH-CAM. The host is probably unstable at 0 K. It has no larger supercell.", "r²SCAN": 1.1}, {"member": "BaTiO3 (R3m)", "note": "It was also given starting structures that our other runs suggested, which other members may have lacked.", "r²SCAN": 1.53, "HSE06": 1.98, "DD-RSH-CAM": 2.35}]}, {"quantity": "formation energy from the elements at 0 K, with the Fermi level in mid-gap, in eV", "methods_and_checks": ["The guest comes from its element at 0 K, and any atom that it replaces returns to its own, so no compound limits their chemical potentials. The Fermi level is in the middle of HSE06's gap, and each method has its own lowest charge there. The elements have r²SCAN's structures and magnetic orders in each method, but for weak moments and moves worth under 0.05 eV, and any change that r²SCAN found in a larger supercell is added in each. Unless it's noted otherwise, the r²SCAN and rev-vdW-DF2 values are VASP's, shifted by our DFT code's difference from it on single points in r²SCAN. The HSE06 value comes from the same code and supercells as its levels, with no dispersion forces. The rev-vdW-DF2 value comes from single points in VASP on r²SCAN's structures and spins, at each charge within 0.5 eV of the lowest in r²SCAN. HSE06's and rev-vdW-DF2's formation energies haven't been checked against measurements."], "members": [{"member": "BaTiO3 (P4mm)", "note": "The host is probably unstable at 0 K. It has no larger supercell.", "r²SCAN": 4.67, "rev-vdW-DF2": 5.16}, {"member": "BaTiO3 (R3m)", "note": "HSE06's value rests on elemental Fe, and a hybrid is poorly suited to a magnetic metal. It was also given starting structures that our other runs suggested, which other members may have lacked.", "r²SCAN": 5.12, "HSE06": 4.48, "rev-vdW-DF2": 5.56}], "agreement": {"margin": 0.1, "all methods": {"on_each_member's_sign": {"agree": 2, "disagree": 0}, "on_each_pair's_order": {"agree": 1, "disagree": 0}}, "rev-vdW-DF2 against r²SCAN": {"on_each_member's_sign": {"agree": 2, "disagree": 0}, "on_each_pair's_order": {"agree": 1, "disagree": 0}, "mean_difference": 0.465, "mean_absolute_difference_as_percent_of_the_mean_size": 9.5, "mean_absolute_difference_in_changes_between_members_as_percent_of_their_mean_size": 11.1}}}]}